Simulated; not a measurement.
{"formula": "NaVP2Se6", "space_group": "C2", "property": "relaxed structure and formation energy", "method": {"name": "r²SCAN+rVV10", "program": "dft", "known_error": "On layered crystals in our tests, it missed measured formation enthalpies by 0.08 eV per atom and volumes by 1.9% on average. Its competing phases and elements may have used any of our builds. Put on one zero, their energies agreed within 0.13 meV per atom in nine of ten, but about one magnetic run in fifty ended in another state."}, "notes": ["A learned potential took the relaxation's first steps, and DFT finished it. No distortion of lower symmetry was looked for, except any that an order of spins or orbitals brings, so the crystal may be unstable against one.", "The hull is built from a list of measured and predicted phases of these elements, in the same method. Most of those were relaxed by a learned potential and then loosely by DFT, which in a few left the potential's cell as it was.", "In our tests the cohesive energies of 22 transition metals missed by 0.4 eV per atom on average, and a compound carries its elements' errors in proportion.", "A label such as Se1 counts that element's sites, in the structure's order.", "Through its 6 Se, Na shares edges with 3 V, and corners with 6 P. Through its 6 Se, V shares edges with 3 Na, and corners with 6 P. Through its 3 Se, P shares corners with 3 Na and 3 V.", "The formation energy is relative to bcc Na, bcc V, black P (measured enthalpies usually start from red P or else from white P, which lies higher) and trigonal Se.", "Our list of phases has no other structure of this formula, so none was compared.", "Without a U, the gap in r²SCAN+rVV10 of a compound with moments on an open d shell can be several times too narrow.", "r²SCAN+rVV10 can choose the wrong magnetic order, or give one to a crystal that really has none."], "caution": "Some of these results are doubtful; see the notes after them.", "values": {"formation_energy_eV_per_atom": -0.585, "energy_above_hull_meV_per_atom": 0, "cohesive_energy_eV_per_atom": 3.52, "band_gap_eV": 0.55, "gap_is_direct": false, "least_direct_gap_eV": 0.6, "density_g_per_cm3": 4.15, "volume_Å3_per_atom": 24.4, "magnetic_order": "ferromagnetic", "kind_of_order_is_decided_in_this_method": false, "net_moment_μB_per_formula_unit": 2.0, "dimensions_of_bonding": 2, "is_polar": true, "nearest_neighbours_Å": {"P–Se": 2.2, "V–Se": 2.51, "Na–Se": 2.93}, "neighbours": {"Na": "6 Se (2 at 2.93, 2 at 2.96 and 2 at 2.99 Å) [NaSe₆ octahedron, angles 87 to 94°]", "V": "6 Se (2 at 2.51, 2 at 2.60 and 2 at 2.65 Å) [VSe₆ octahedron, angles 79 to 109°]", "P": "3 Se (2 at 2.20 and 1 at 2.23 Å) and 1 P at 2.20 Å", "Se1": "1 P at 2.20 Å, 1 V at 2.65 Å and 1 Na at 2.96 Å", "Se2": "1 P at 2.20 Å, 1 V at 2.60 Å (P–Se–V 105°) and 1 Na at 2.93 Å", "Se3": "1 P at 2.23 Å, 1 V at 2.51 Å (P–Se–V 108°) and 1 Na at 2.99 Å"}, "shortest_distances_of_other_pairs_Å": {"Na–V": 3.62}, "lowest_mixture_of_other_formulas": [{"formula": "NaPSe3", "space_group": "P3_121", "share_of_atoms": 0.5, "formation_energy_eV_per_atom": -0.534, "structure_is_by_analogy": true}, {"formula": "VPSe3", "space_group": "R-3", "share_of_atoms": 0.5, "formation_energy_eV_per_atom": -0.602, "structure_is_by_analogy": true}], "energy_above_that_mixture_meV_per_atom": -17}, "structure": {"cell": {"a": 6.445, "b": 11.127, "c": 7.109, "beta": 106.87}, "sites": [["Na", "2a", 0, 0, 0], ["V", "2a", 0, 0.3257, 0], ["P", "4c", 0.0534, 0.6684, 0.1616], ["Se", "4c", 0.205, 0.4925, 0.2512], ["Se", "4c", 0.2219, 0.3201, 0.7472], ["Se", "4c", 0.2538, 0.1953, 0.2535]], "relaxed_in": "r²SCAN+rVV10", "before_relaxation": {"source": "a calculated one, made by putting other elements into a structure from the Materials Project or the Crystallography Open Database and relaxing it with the learned potential PET-OMat", "space_group": "C2", "cell": {"a": 6.505, "b": 11.332, "c": 7.729, "beta": 105.49}, "sites": [["Na", "2a", 0, 0, 0], ["V", "2a", 0, 0.3341, 0], ["P", "4c", 0.0467, 0.667, 0.149], ["Se", "4c", 0.1929, 0.4903, 0.2324], ["Se", "4c", 0.2202, 0.315, 0.7675], ["Se", "4c", 0.2465, 0.196, 0.2319]]}}, "notes_on_the_results": {"notes": ["The strongest bonds, judged by their lengths, form layers, and the shortest contact between those is Se–Se at 3.83 Å.", "The magnetic order is undecided, since the lowest states are too close to rank with confidence.", "The gap depends on the order: in r²SCAN+rVV10 and on the same k-points, another state, with opposed spins and no net moment, has a gap that is 0.17 eV wider.", "The band gap is indirect, from a point near k = (0.24, 0, −0.53) to the zone-boundary point k = (0, 1, 0). Both edges of the gap belong to the majority spin. The least direct gap within one spin lies at the zone-boundary point k = (0, 1, 0). Here k is in the reciprocal axes of the conventional cell."]}, "run_times": {"relaxation_and_ground_state": ["r²SCAN+rVV10 single point, 5 runs (10 atoms): from 6 s (48 k-points, light settings) to 32 s (32 k-points, spin-polarised) on 4 vCPUs, summing to 1.7 min.", "r²SCAN+rVV10 single point, 13 runs (spin-polarised): from 8 s (20 atoms, 24 k-points, light settings) to 75 s (20 atoms, 72 k-points, light settings) on 16 vCPUs, summing to 5.2 min.", "r²SCAN+rVV10 relaxation, 5 runs (spin-polarised): from 16 s (10 atoms, 192 k-points, 2 steps) to 52 s (10 atoms, 63 k-points, 10 steps) on 16 vCPUs (Intel Xeon), summing to 2.4 min.", "r²SCAN+rVV10 single point with band energies, 2 runs (10 atoms, 192 k-points, spin-polarised): 25 s (bands at 15 k-points) and 55 s (bands at 161 k-points) on 16 vCPUs (Intel Xeon).", "Together these used 2.5 vCPU-hours."]}}